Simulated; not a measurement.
{"property": "core-level binding energies and their shifts (XPS)", "surface": "bare Co(0001)", "species": "What this step leaves on the surface.", "step": "Further dissociation, on bare Co(0001): first CoCp(CO)₂ dissociates at its bond to CO; and in this step the fragment gives CO to the face", "equation": "Co(C₅H₅)(CO)* → Co(C₅H₅)* + CO*", "notation": "A star marks what is bound to the surface. Cp is cyclopentadienyl and CO is carbonyl.", "molecules": ["CoCp(CO)₂, dicarbonyl(cyclopentadienyl)cobalt"], "structure_from": "r²SCAN+rVV10 in our DFT code relaxed it, after a search with a learned potential. Nothing here shows that the step occurs, and the product may have lower forms.", "series": ["Core levels after a step on several surfaces: first CoCp(CO)₂ dissociates at its bond to CO; and in this step the fragment gives CO to the face, changing the surface", "Core levels after a step on bare Co(0001): CoCp(CO)₂ loses one CO after another, the first as it arrives from the gas, changing the number of ligands already lost"], "slab": "The slab was cut from the bulk crystal, with 4 atomic layers. The lowest 2 are held at the bulk's places. Here its cell has 65 Co, 7 C, 5 H and 2 O in all, on 0.84 nm², which makes 1.19 of the added species per nm².", "definition": "A binding energy is the energy that takes one electron out of that atom's core shell, with the other electrons relaxed and the nuclei held, as in the main line of an X-ray photoelectron spectrum (XPS). It counts from the Fermi level. For a shift from a gas, the clean face's work function is added. A shift is this line less the other, so that a positive one is a higher binding energy. Its initial-state part is the change in the depth of the shell's Kohn–Sham level without a hole, and its final-state part is the rest, which is negative where the hole is better screened. Satellites, multiplets and vibrations are left out.", "method": "Plane-wave PAW DFT in VASP 6.6.1, in r²SCAN, RPBE and PBEsol, all on that one structure, with a cutoff of 450 eV, real-space projectors, Gaussian smearing of 0.15 eV, a shifted 3×3 mesh, and the Coulomb kernel cut off across the vacuum. The PAW files are Co, C, H and O. Each energy is the difference of two self-consistent total energies, with and without the hole (ΔSCF). The hole is spherical and has no spin, and the rest of the core is frozen. The runs are spin-polarised, with a free moment. The electron goes to the Fermi level. Our own classical correction, for a charge and its mirror image with the calculated dipole, takes out the repulsion of the hole's periodic images. Charges are Bader's, from critic2, and count the hole's own. They're only a rough guide to a shift, since a hole makes its atom's basin swell, and the border between two atoms of one element moves easily. So a species' gain of Bader electrons overstates what the hole draws from the slab, most of all where its atom is bonded to the surface. A bond here is a distance within about 0.4 Å of the sum of two covalent radii.", "scale": "The calculation gives only differences, so each functional is made to match one measured line of each element, which no shift depends on: Co 2p3/2 at 778.06 eV from the Fermi level in CoTe₂ (as given by Shelke et al., 2025); C 1s at 290.84 eV in CH4 gas (as given by Wang and Chong, 2025); O 1s at 539.9 eV in H2O gas (as given by Ozaki et al., 2016).", "known_errors": "Our lab check was on faces of metals, clean and with atoms or small molecules. r²SCAN missed 19 measured shifts of the substrate's own top atoms by 0.07 eV on average, or 20% of their mean size (RPBE by 0.06 eV and PBEsol by 0.06 eV), and by 0.1 at most, and had the right sign in 15 of the 15 of 0.2 eV or more. It missed 34 binding energies by 0.20 eV on average, or 0.05% (RPBE by 0.26 eV and PBEsol by 0.27 eV), and by 0.7 at most. In a change of those from one species or surface to another it missed by 0.29 eV, or 23% of the changes' mean size. That met our own marks. It had no case like this one, with such a species on this sort of substrate, so these values' errors may be larger. A transition metal's own line in a compound is less sure: r²SCAN missed 6 measured shifts of Ti, Cr, Fe and Co between gases by 0.45 eV on average, or 18% (HSE06 by 0.30 eV). The scale of Co is set in a metallic crystal, and carries over to other materials less well. On such scales r²SCAN's binding energies of gases were off from measurements by -0.1 to +0.1 eV for Sn, -1.2 to -0.3 eV for Ti, -1.1 to -0.3 eV for Cr, +0.3 to +0.4 eV for Fe and +0.2 to +0.9 eV for Co (at most 0.3%), and no other element was tested. A distance between such a line and another element's has that error too, and shifts between like compounds should be surer. On the molecules by which we chose the PAW files, r²SCAN's shifts differed on average from those of all-electron PySCF, whose whole core relaxes, by 0.04 eV for Co (5%; 2 molecules; 0.17 eV in the final-state part alone), 0.05 eV for C (1%; 10 molecules; 0.03 eV in the final-state part alone) and 0.03 eV for O (2%; 8 molecules; 0.05 eV in the final-state part alone). In tests on Al, Cu or Ru, a line moved by 0.02 eV on average and 0.07 at most with the holes twice as far apart, at the same coverage (6 holes, in PBEsol); by 0.01 eV on average and 0.02 at most with a finer k-mesh (6 holes, in PBEsol); by 0.04 eV on average and 0.14 at most with a cutoff of 600 eV and exact projectors (6 holes, in r²SCAN). At the top of a tall species the holes' distance moved one by 0.11 eV. No thicker slab of a metal was tested. No shift of a surface species from a free molecule was checked against measurements, and such a one also has the error of the face's vacuum level. The lines are for this coverage, and include the field of the species in the other cells. In three PBEsol tests outside metals, a quarter of the coverage moved a line by 0.14 to 0.37 eV, or 14 to 27% of the species' change to the vacuum level. A line also depends on its structure: bonds 0.02 Å shorter moved one molecule's Hf 4f by 0.22 eV.", "substrate": {"about": "Its own lines are of a hole in a supercell of 36 atoms of the bulk crystal, at the slab's calculated lattice. The scales' crystals have lattices of their own, so even a pure metal's line can differ a little from the one that sets its scale.", "binding_energy_eV": {"Co 2p3/2": {"r²SCAN": 778.42, "RPBE": 778.29, "PBEsol": 778.35}}, "clean_face's_work_function_eV": {"r²SCAN": 5.01, "RPBE": 4.78, "PBEsol": 5.1}, "work_function_with_the_species_in_r²SCAN_eV": 4.82}, "lines": [{"line": "Co 2p3/2", "atom": "Co1", "which_is": "Co in C5H5Co, bonded to 5 C, and to 3 Co of the surface", "atoms_like_it_with_itself": 1, "bond_lengths_ang": {"C": [2.16, 2.16, 2.17, 2.17, 2.17], "surface Co": [2.27, 2.27, 2.28]}, "height_over_the_clean_face's_outermost_heavy_atom_ang": 1.7, "doubt": "The atom has a moment, so its measured line is split by the hole's spin, and this is only about the mean of those parts.", "binding_energy_eV": {"r²SCAN": 778.48, "RPBE": 778.25, "PBEsol": 778.28}, "shifts": [{"from": "the substrate's own line", "eV": {"r²SCAN": 0.06, "RPBE": -0.04, "PBEsol": -0.07}, "initial-state_part_in_r²SCAN_eV": -0.12, "final-state_part_in_r²SCAN_eV": 0.18}, {"from": "free CoCp(CO)2's Co bonded to 7 C", "eV": {"r²SCAN": -2.98, "RPBE": -3.3, "PBEsol": -3.05}, "initial-state_part_in_r²SCAN_eV": 0.52, "final-state_part_in_r²SCAN_eV": -3.5}], "in_r²SCAN": {"bader_charge_without_and_with_the_hole_e": [0.32, 0.19], "species'_gain_of_bader_electrons_with_the_hole": 1.04, "moment_without_and_with_the_hole_muB": [1.82, 0.67], "correction_for_the_hole's_images_already_included_eV": 0.0}}, {"line": "C 1s", "atom": "C2", "which_is": "C in CO, bonded to O, and to Co of the surface", "atoms_like_it_with_itself": 2, "bond_lengths_ang": {"O": [1.15], "surface Co": [1.73]}, "height_over_the_clean_face's_outermost_heavy_atom_ang": 1.9, "binding_energy_eV": {"r²SCAN": 285.77, "RPBE": 285.61, "PBEsol": 285.82}, "shifts": [{"from": "free CoCp(CO)2's C bonded to O and Co", "eV": {"r²SCAN": -2.05, "RPBE": -2.15, "PBEsol": -1.95}, "initial-state_part_in_r²SCAN_eV": 0.74, "final-state_part_in_r²SCAN_eV": -2.79}], "in_r²SCAN": {"bader_charge_without_and_with_the_hole_e": [0.86, 0.17], "species'_gain_of_bader_electrons_with_the_hole": 1.11, "moment_without_and_with_the_hole_muB": [-0.03, -0.13], "correction_for_the_hole's_images_already_included_eV": 0.0}}, {"line": "O 1s", "atom": "O3", "which_is": "O in CO, bonded to C", "atoms_like_it_with_itself": 2, "bond_lengths_ang": {"C": [1.15]}, "height_over_the_clean_face's_outermost_heavy_atom_ang": 3.0, "binding_energy_eV": {"r²SCAN": 532.02, "RPBE": 531.97, "PBEsol": 532.04}, "shifts": [{"from": "free CoCp(CO)2's O bonded to C", "eV": {"r²SCAN": -1.99, "RPBE": -2.12, "PBEsol": -1.94}, "initial-state_part_in_r²SCAN_eV": 0.58, "final-state_part_in_r²SCAN_eV": -2.57}], "in_r²SCAN": {"bader_charge_without_and_with_the_hole_e": [-1.16, -0.73], "species'_gain_of_bader_electrons_with_the_hole": 1.01, "correction_for_the_hole's_images_already_included_eV": -0.01}}, {"line": "C 1s", "atom": "C4", "which_is": "C in C5H5Co, bonded to H, 2 C and Co", "atoms_like_it_with_itself": 5, "bond_lengths_ang": {"H": [1.08], "C": [1.42, 1.43], "Co": [2.16]}, "height_over_the_clean_face's_outermost_heavy_atom_ang": 3.5, "binding_energy_eV": {"r²SCAN": 283.88, "RPBE": 283.9, "PBEsol": 283.97}, "shifts": [{"from": "free CoCp(CO)2's C bonded to H, 2 C and Co", "eV": {"r²SCAN": -2.01, "RPBE": -2.12, "PBEsol": -1.94}, "initial-state_part_in_r²SCAN_eV": 0.17, "final-state_part_in_r²SCAN_eV": -2.18}], "in_r²SCAN": {"bader_charge_without_and_with_the_hole_e": [-0.15, -1.26], "species'_gain_of_bader_electrons_with_the_hole": 0.8, "correction_for_the_hole's_images_already_included_eV": -0.05}}, {"line": "Co 2p3/2", "atom": "Co5", "which_is": "surface Co bonded to 9 Co, and to Co of the species", "atoms_like_it_with_itself": 3, "bond_lengths_ang": {"Co": "2.39 to 2.58", "species Co": [2.28]}, "height_over_the_clean_face's_outermost_heavy_atom_ang": 0.0, "doubt": "The atom has a moment, so its measured line is split by the hole's spin, and this is only about the mean of those parts.", "binding_energy_eV": {"r²SCAN": 778.57, "RPBE": 778.3, "PBEsol": 778.34}, "shifts": [{"from": "the substrate's own line", "eV": {"r²SCAN": 0.16, "RPBE": 0.01, "PBEsol": -0.01}, "initial-state_part_in_r²SCAN_eV": 0.09, "final-state_part_in_r²SCAN_eV": 0.07}], "in_r²SCAN": {"bader_charge_without_and_with_the_hole_e": [-0.04, -0.15], "moment_without_and_with_the_hole_muB": [1.87, 0.53], "correction_for_the_hole's_images_already_included_eV": 0.0}}, {"line": "Co 2p3/2", "atom": "Co6", "which_is": "surface Co bonded to 9 Co, and to C of the species", "atoms_like_it_with_itself": 2, "bond_lengths_ang": {"Co": "2.47 to 2.49", "species C": [1.73]}, "height_over_the_clean_face's_outermost_heavy_atom_ang": 0.1, "doubt": "The atom has a moment, so its measured line is split by the hole's spin, and this is only about the mean of those parts.", "binding_energy_eV": {"r²SCAN": 778.78, "RPBE": 778.67, "PBEsol": 778.7}, "shifts": [{"from": "the substrate's own line", "eV": {"r²SCAN": 0.36, "RPBE": 0.37, "PBEsol": 0.35}, "initial-state_part_in_r²SCAN_eV": 0.01, "final-state_part_in_r²SCAN_eV": 0.35}], "in_r²SCAN": {"bader_charge_without_and_with_the_hole_e": [-0.02, -0.07], "moment_without_and_with_the_hole_muB": [1.08, 0.23], "correction_for_the_hole's_images_already_included_eV": 0.0}}], "agreement_of_the_functionals": {"shifts_whose_sign_they_agree_on": 5, "shifts_whose_sign_they_disagree_on": 0, "other_shifts_within_0.1_eV_of_zero_in_one_or_more": 2, "their_mean_span": "0.17 eV, or 13% of the shifts' mean size"}, "clean_face's_top_atoms'_binding_energies_in_r²SCAN_eV": ["Co bonded to 9 Co, 0.0 Å deep: 778.28", "Co bonded to 12 Co, 1.9 Å deep: 778.47"], "structure": {"about": "In Å, with z along the outward normal. The atoms with lines are numbered, and the rest of the species and the slab's nearest atoms follow.", "cell_ang": [[9.853, 0.0, 0.0], [-4.927, 8.533, 0.0], [0.0, 0.0, 20.0]], "atoms": ["Co1 0.00 0.00 0.00", "C2 0.05 -5.59 0.13", "O3 0.09 -5.52 1.28", "C4 -0.57 1.04 1.81", "Co5 -1.30 0.75 -1.72", "Co6 -0.02 -5.67 -1.60", "C -1.17 -0.25 1.80", "C -0.14 -1.23 1.78", "C 1.11 -0.54 1.78", "C 0.85 0.86 1.80", "H -1.09 1.98 1.83", "H -2.23 -0.44 1.80", "H -0.27 -2.30 1.78", "H 2.08 -1.00 1.76", "H 1.59 1.64 1.81", "C -1.33 4.95 0.13", "O -1.39 4.92 1.28", "Co -1.25 4.99 -1.60", "Co -0.02 -1.48 -1.73", "Co 1.27 0.76 -1.72", "Co -2.49 1.44 -3.68", "Co -2.48 2.86 -1.75", "Co -1.25 -0.69 -3.65", "Co -0.02 1.43 -3.65", "Co -3.72 0.72 -1.75", "Co -0.01 2.83 -1.70", "Co -2.47 -1.40 -1.70", "Co 1.22 -3.54 -1.76", "Co -1.24 -7.81 -1.75", "Co -2.48 -5.67 -1.75", "Co -1.26 -3.55 -1.75", "Co 1.20 -4.97 -3.66", "Co -0.02 -7.08 -3.65", "Co -1.24 -4.97 -3.65", "Co 2.43 -1.39 -1.70", "Co -3.71 -3.55 -1.74", "Co -4.95 -1.40 -1.74", "Co -1.25 3.58 -3.64", "Co -3.71 -0.70 -3.66", "Co 1.21 -0.70 -3.65", "Co -0.02 -2.84 -3.69"]}, "run_times": ["the ground state of a slab in VASP, in PBEsol and then RPBE and then r²SCAN (79 atoms): 4,306 s on 16 vCPUs (Intel Xeon).", "a core hole of a slab in VASP, in PBEsol and then RPBE and then r²SCAN, 6 runs (79 atoms): 3,928 to 7,707 s each on 16 vCPUs (AMD EPYC, Intel Xeon)."]}